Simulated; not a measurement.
{"formula": "PbSe", "space_group": "Fm-3m", "property": "a dopant's or impurity's charge states, levels and formation energy", "of": {"defect": "interstitial F"}, "series": ["Guests between the atoms in PbSe (Fm-3m)", "F between the atoms in different crystals"], "results": {"r²SCAN+rVV10": {"method": {"name": "r²SCAN+rVV10 supercell at one k-point, searched from several starting structures in PBEsol, corrected for its size, and set against HSE06's band edges, with the energies of the states that are stable or nearly so from a larger supercell of 128 atoms at four k-points", "program": "VASP 6.6.1 for the supercells and the alignment of the band edges, and our DFT code for the host's permittivities, gap in HSE06 and competing phases, with our own scripts for the search, the relaxations and the size correction", "known_error": "As it's run here, against 10 measured levels of interstitials (all in Si or Ge), this method was 0.08 eV off on average, or 7% of the gap (18% at worst), where guessing mid-gap is 27% off. Any that it didn't find in the gap (2) count as at its edge. That passed our mark. For impurities of all sorts it missed our pass mark in Ge, since it lacked over a fifth of the levels and it often mistook the change from one guest to another: 29 levels were 24% of the gap off on average, and mostly too high. The tests of the method as it's run here weren't blind: the calculation, and our rules for which values count, were refined after results on those cases had been seen, though nothing was fitted to them. Formation energies were checked only for 8 interstitial 3d metals in Si, and were 0.43 eV (16%) from measured ones on average, and mostly too low.", "formation_energies": "They are VASP's, all raised by 0.02 eV, which is our DFT code's difference from it on single points at a charge of −1, each with its own elements. That is because VASP's PAW files here are lighter."}, "values": {"host_band_gap_in_HSE06_eV": 0.72, "stable_charges": [0, -1], "transition_levels": [{"charges": "0/-1", "rests_on": "a hydrogen-like model with r²SCAN's band mass", "above_valence_band_eV": 0.0, "below_conduction_band_eV": 0.72, "kind": "shallow acceptor"}], "formation_energy_with_fermi_level_at_valence_band_top_eV": {"0": 0.92, "-1": 0.92}, "formation_energy_with_fermi_level_in_mid_gap_eV": 0.56, "growth_for_these_energies": {"favours_the_defect": "most", "chemical_potentials_from_elements_at_0_K_eV": {"F": -3.23}, "in_equilibrium_with": ["elemental Se", "solid PbF₂ from the Materials Project"]}}, "bader_charges": {"method": "Bader's partition of r²SCAN+rVV10's density in our DFT code, on VASP's structures and spins, in units of e. They are usually much smaller than formal charges.", "by_the_cell's_charge": {"−1": {"guest": -0.82, "nearest_neighbours": [{"element": "Pb", "count": 4, "mean_charge": 1.04, "in_the_perfect_crystal": 0.96}, {"element": "Se", "count": 4, "mean_charge": -0.94, "in_the_perfect_crystal": -0.96}]}}}, "second_code": {"method": "Our DFT code repeated the stable states in r²SCAN+rVV10 as single points on VASP's structures and spins, with its own PAW files and its own energies of the elements. It then searched each for a lower electronic state, with the spin free and the atoms held. The structures, the band edges, any change in a larger supercell and any hydrogen-like estimate are taken from the first calculation, so those aren't checked.", "formation_energy_from_the_elements_in_mid_gap": {"VASP_eV": -2.68, "dft_eV": -2.66, "difference_as_percent": 0.7}, "search_by_charge": {"−1": "It found no state more than 0.05 eV lower."}}}, "HSE06": {"method": {"name": "HSE06 supercell at one k-point, with the atoms relaxed from where r²SCAN+rVV10 left them after a search in PBEsol, and corrected for its size, with r²SCAN+rVV10's changes of energy in a larger supercell of 128 atoms at four k-points", "program": "Our DFT code, after the semilocal runs in VASP 6.6.1, with our own scripts for the search, the relaxations and the size correction", "known_error": "As it's run here, against 9 measured levels of interstitials (all in Si or Ge), this method was 0.13 eV off on average, or 12% of the gap (28% at worst), where guessing mid-gap is 26% off. Any that it didn't find in the gap (2) count as at its edge. That missed our pass mark, since it lacked over a fifth of the levels. It gave no value for 1 more. For impurities of all sorts it missed our pass mark in Ge, since it lacked over a fifth of the levels and it often mistook the change from one guest to another: 30 levels were 24% of the gap off on average, and mostly too high. The tests of the method as it's run here weren't blind: the calculation, and our rules for which values count, were refined after results on those cases had been seen, though nothing was fitted to them."}, "values": {"host_band_gap_eV": 0.72, "stable_charges": [0, -1], "transition_levels": [{"charges": "0/-1", "rests_on": "a hydrogen-like model with r²SCAN's band mass", "above_valence_band_eV": 0.0, "below_conduction_band_eV": 0.72, "kind": "shallow acceptor"}]}}, "DD-RSH-CAM": {"method": {"name": "DD-RSH-CAM supercell at one k-point, with the atoms relaxed from where r²SCAN+rVV10 left them after a search in PBEsol, and corrected for its size, with r²SCAN+rVV10's changes of energy in a larger supercell of 128 atoms at four k-points", "program": "Our DFT code, after the semilocal runs in VASP 6.6.1, with our own scripts for the search, the relaxations and the size correction", "known_error": "As it's run here, against 9 measured levels of interstitials (all in Si or Ge), this method was 0.23 eV off on average, or 20% of the gap (54% at worst), and mostly too high, where guessing mid-gap is 26% off. Any that it didn't find in the gap (2) count as at its edge. That missed our pass mark, since it lacked over a fifth of the levels. It gave no value for 1 more. For impurities of all sorts it missed our pass mark in Ge, since it lacked over a fifth of the levels and it often mistook the change from one guest to another: 30 levels were 23% of the gap off on average, and mostly too high. The tests of the method as it's run here weren't blind: the calculation, and our rules for which values count, were refined after results on those cases had been seen, though nothing was fitted to them."}, "values": {"host_band_gap_eV": 0.54, "stable_charges": [0, -1], "transition_levels": [{"charges": "0/-1", "rests_on": "a hydrogen-like model with r²SCAN's band mass", "above_valence_band_eV": 0.0, "below_conduction_band_eV": 0.54, "kind": "shallow acceptor"}]}}}, "agreement": "The functionals r²SCAN+rVV10, HSE06 and DD-RSH-CAM agree that this defect can turn negative (an acceptor level), and that it is stable at a charge of 0 and −1. A level counts here however deep it is, and needn't dope the crystal. The one level that can be compared is (0/−1): r²SCAN+rVV10, HSE06 and DD-RSH-CAM make it shallow by the same hydrogen-like model, and differ by under 1% of the gap. These results aren't independent: the hybrids start from r²SCAN+rVV10's structures and spins, or from each other's, and try no other charge, and r²SCAN+rVV10 takes HSE06's band edges.", "formation_energy_from_the_elements_in_mid_gap": {"about": "The guest comes from its element at 0 K, and any atom that it replaces returns to its own, so no compound limits their chemical potentials. The Fermi level is in the middle of HSE06's gap, and each method has its own lowest charge there. The elements have r²SCAN's structures and magnetic orders in each method, but for weak moments and moves worth under 0.05 eV, and any change that r²SCAN found in a larger supercell is added in each. Unless it's noted otherwise, the r²SCAN and rev-vdW-DF2 values are VASP's, shifted by our DFT code's difference from it on single points in r²SCAN. The HSE06 value comes from the same code and supercells as its levels, with no dispersion forces. The rev-vdW-DF2 value comes from single points in VASP on r²SCAN's structures and spins, at each charge within 0.5 eV of the lowest in r²SCAN. HSE06's and rev-vdW-DF2's formation energies haven't been checked against measurements.", "r²SCAN+rVV10": {"program": "VASP, shifted towards our DFT code", "charge": -1, "energy_eV": -2.66}, "HSE06": {"program": "our DFT code", "charge": -1, "energy_eV": -2.19, "by_charge_with_fermi_level_at_valence_band_top_eV": {"−1": -1.83}}, "rev-vdW-DF2": {"program": "VASP, shifted towards our DFT code", "charge": -1, "energy_eV": -2.48}, "agreement": {"on_the_sign": "they agree", "spread_eV": 0.47, "spread_as_percent_of_the_mean_size": 19}}, "explaining_quantities": {"about": "These are for the first supercell, and the charges that came out stable, except those whose energy is only an estimate. Each functional relaxes from the last one's structure, and stops once it's predicted to gain under 8 meV more (16 in r²SCAN, after its first step), so distances may be a few hundredths of an Å off its own minimum, or still the last one's. One k-point can split bonds that should be equal, by as much as 6% for a soft centre in a narrow gap, and so a splitting of that size doesn't show a real distortion. A guest's move off its site may be false too. Orbitals are Kohn–Sham ones at the supercell's one k-point, which misses the band edges, and count from that functional's own valence-band top with no correction for the cell's charge, so they aren't transition levels. The nearest atoms needn't all be bonded.", "host_band_edges_on_r²SCAN+rVV10's_structure_with_the_mean_potentials_aligned": {"r²SCAN+rVV10": {"valence_band_top_eV": 0.0, "conduction_band_bottom_eV": 0.57}, "HSE06": {"valence_band_top_eV": -0.12, "conduction_band_bottom_eV": 0.61}}, "host_static_permittivity_in_r²SCAN_principal_values": [215.4, 215.4, 215.4], "r²SCAN+rVV10": {"moments_and_shares": "within VASP's atomic spheres", "by_charge": {"-1": {"no_atom_moved_in_this_functional": true, "nearest_atoms_Å": {"Pb": [2.5, 2.5, 2.51, 2.51], "Se": [2.89, 2.89, 2.92, 2.92]}, "largest_move_of_a_host_atom_Å": 0.25, "the_cell's_moment_μB": 0, "highest_filled_orbital": {"eV": -0.32, "percent_on_the_guest": 0}, "lowest_empty_orbital": {"eV": 0.93, "percent_on_the_guest": 0}}}}, "HSE06": {"moments_and_shares": "Hirshfeld's and Voronoi's, in our DFT code", "by_charge": {"-1": {"nearest_atoms_Å": {"Pb": [2.51, 2.51, 2.52, 2.52], "Se": [2.9, 2.9, 2.92, 2.93]}, "largest_move_of_a_host_atom_Å": 0.26, "the_cell's_moment_μB": 0, "highest_filled_orbital": {"eV": -0.38, "percent_on_the_guest": 0}, "lowest_empty_orbital": {"eV": 1.1, "percent_on_the_guest": 0}}}}, "DD-RSH-CAM": {"moments_and_shares": "Hirshfeld's and Voronoi's, in our DFT code", "by_charge": {"-1": {"no_atom_moved_in_this_functional": true, "nearest_atoms_Å": {"Pb": [2.5, 2.5, 2.51, 2.51], "Se": [2.89, 2.89, 2.92, 2.92]}, "largest_move_of_a_host_atom_Å": 0.25, "the_cell's_moment_μB": 0, "highest_filled_orbital": {"eV": -0.4, "percent_on_the_guest": 0}, "lowest_empty_orbital": {"eV": 0.92, "percent_on_the_guest": 0}}}}}, "structure": {"host": {"relaxed_in": "r²SCAN+rVV10", "relaxed_by": "our DFT code", "cell": {"a": 6.141}, "sites": [["Pb", "4a", 0, 0, 0], ["Se", "4b", 0.5, 0.5, 0.5]], "starting_structure": "a measured one from the Crystallography Open Database"}, "defect_in_r²SCAN+rVV10": {"supercell_vectors_Å": [[9.211, 0.0, -9.211], [0.0, 9.211, -9.211], [9.211, 9.211, 0.0]], "the_16_nearest_atoms_from_the_guest_by_charge_Å": {"-1": [["Pb", 1.46, -1.41, -1.46], ["Pb", -1.46, -1.41, 1.46], ["Pb", -1.45, 1.45, -1.45], ["Pb", 1.45, 1.45, 1.45], ["Se", -1.66, -1.67, -1.67], ["Se", 1.67, -1.67, 1.67], ["Se", -1.66, 1.73, 1.66], ["Se", 1.67, 1.73, -1.66], ["Se", -1.53, -4.53, 1.53], ["Se", 1.54, -4.52, -1.54], ["Se", 1.53, 4.58, 1.53], ["Se", -1.52, 4.58, -1.53], ["Se", -4.58, -1.52, 1.53], ["Se", -1.53, -1.52, 4.59], ["Se", 1.54, -1.52, -4.59], ["Se", 4.59, -1.52, -1.53]]}}}, "notes": {"on all the methods": ["Charges from +1 to −1 were calculated, in a supercell of 54 atoms whose images lie 13.0 Å apart. There, at one mean-value k-point, away from Γ, VASP relaxed 26 defect structures with PBEsol, and then, with r²SCAN+rVV10, the best at each charge that the defect held. A relaxation stops, often at its first step in the second functional, once it is predicted to gain under 4 meV more in the first or 8 meV in the second (16 after its first step), and that gain is counted. One that runs out of steps may have up to 50 meV left. The size correction (after Kumagai and Oba) uses a static permittivity of over 200. Of the structures in PBEsol, 16 began from random places, at a charge of −1. An earlier best structure at each such charge was also relaxed further in PBEsol, towards a tolerance of 0.2 meV. Where PBEsol left other forms near the best there, the lowest few were relaxed in r²SCAN+rVV10 too. Last, two in PBEsol began from the best structure of a nearby charge. That stage found no clearly lower state that is counted. Since the first supercell's size can decide between close structures, one more of them, at a charge of −1, was relaxed in r²SCAN+rVV10 in a larger one too. No clearly lower state came of that.", "Only its likeliest places and some random ones were calculated, so a lower one may have been missed.", "A guest that takes a host atom's site, and leaves that atom between the others, can count as this defect too, but the search often misses such forms. The values aren't compared with those of the two as separate defects, which may cost less.", "Only the nearest neighbours are listed, so longer bonds may be left out.", "Every value leaves out spin–orbit coupling, which in r²SCAN+rVV10 narrows the host's gap by 0.54 eV (95%).", "The host was relaxed with its symmetry kept. On a coarser k-mesh that both codes took, VASP's gap with the supercell's PAW files differs from our DFT code's in HSE06 by +0.020 eV (+2.7%), and in DD-RSH-CAM by +0.061 eV (+11.4%). The conduction-band bottom is set by our DFT code's gap, so depths below it from VASP's cells would change by as much against VASP's own.", "DD-RSH-CAM's share of exact exchange comes from the electronic permittivity in r²SCAN, and wasn't made self-consistent. Fitted to the screening in the random-phase approximation on r²SCAN's bands, its inverse range is 1.19 Å⁻¹.", "Spin–orbit coupling closes the host's gap in r²SCAN, or nearly does, and may invert its bands, so that gap's change may understate how far the edges move.", "The search can still miss a lower structure. In 91 settled defects of a random sample, twelve further random starting structures at each charge that they held lowered the least energy at some Fermi level by over 0.1 eV in 11, in r²SCAN's first supercell. The median of those falls was 0.4 eV (17% of the gap), and the largest 1.9 eV. Counting unstable charges too, 27 of 424 states fell by over 0.1 eV. This record's search had one more round than was tested there, and how often that still misses a structure wasn't measured.", "To scale any error here, 0.1 eV is 14% of this crystal's gap in HSE06. The tests and other runs of ours that the methods' notes cite mostly used earlier builds of the programs."], "on r²SCAN+rVV10": ["Aligned by the mean electrostatic potential, HSE06's valence-band top lies 0.12 eV below r²SCAN+rVV10's, and its conduction-band bottom 0.03 eV above r²SCAN+rVV10's, whose gap is 0.57 eV with the supercell's settings. Unless it is said below, a deep level stays put while those edges move, so its depth changes by that edge's shift.", "With r²SCAN+rVV10, VASP also relaxed the states that are stable or nearly so in a larger supercell, of 128 atoms whose images lie 17.4 Å apart, and corrected them likewise. That changed their energies by +0.04 eV at −1. In that cell they and the perfect crystal were last relaxed with four k-points in place of one, which by itself changed their energies by up to 0.01 eV. The results include those changes, while the structures are the first cell's. Any other charge takes the change of the nearest one that was repeated. Counting from the valence-band top, the first cell alone gave (0/−1) shallow, under 0.01 eV from the valence-band top by a hydrogen-like model.", "The level (0/−1) is shallow: no deeper state of its hole was found by a search that began in PBEsol, and a hydrogen-like model with a calculated band mass of 0.15 free-electron masses binds it by under 0.01 eV.", "At a charge of −1, it has 4 Pb at 2.51 Å and 4 Se at 2.89 to 2.92 Å.", "From its element at 0 K, whatever else that would form, it costs 3.23 eV less.", "With the Fermi level at the valence-band top, the formation energy is 1.74 eV at a charge of +1. By these runs that charge is never stable, and in a larger cell the defect may not keep it.", "F₂ is taken as no richer than at 1000 K and 1 bar, and all else is at 0 K.", "The chemical potentials rest on energies at 0 K in r²SCAN+rVV10, by our DFT code, of the elements, the host and any competing phases, each relaxed within its symmetry and searched for lower magnetic states in small cells. Those phases were picked from lists of known and predicted crystals by earlier calculations and learned potentials' estimates, so one may have been missed. Unmeasured cells that seem to be only the host with a little of the guest weren't counted."], "on HSE06": ["Our DFT code then relaxed the perfect cell and three of the defect's structures in HSE06, on the same lattice but without dispersion forces. The perfect cell's atoms hardly moved. The valence-band top is the perfect cell's highest level, moved by HSE06's step from its k-point to the true top, and the gap of 0.7 eV is HSE06's by our DFT code.", "At each structure's end our DFT code searched for a lower electronic state, with the net spin free. The atoms were held in that search, so it can miss a state that is lower only once they have moved. For the states that count it found none more than 0.03 eV lower.", "With r²SCAN+rVV10, VASP also relaxed the states that are stable or nearly so in a larger supercell, of 128 atoms whose images lie 17.4 Å apart, and corrected them likewise. That changed their energies by +0.04 eV at −1. In that cell they and the perfect crystal were last relaxed with four k-points in place of one, which by itself changed their energies by up to 0.01 eV. HSE06 wasn't run in that cell, and its energies at those charges are given the same changes. Any other charge takes the change of the nearest one that was repeated.", "As the Fermi level rises through the gap, the defect's charge goes from 0 to −1. (0/−1) is shallow: no deeper state of its hole was found, and a hydrogen-like model with a calculated band mass of 0.15 free-electron masses binds it by under 0.01 eV. No positive state was found to be stable in the gap (though the crossing (+1/−1) lies only 0.27 eV inside the valence band).", "Counting from the valence-band top, the study from r²SCAN+rVV10's energies, in the same gap, has (0/−1) shallow, under 0.01 eV from the valence-band top by a hydrogen-like model.", "At a charge of −1, it has 4 Pb at 2.52 Å and 4 Se at 2.90 to 2.93 Å.", "At a charge of +1 it can rearrange, but the best such structure that was found misses being stable by 0.54 eV where it comes nearest: it has 2 Pb at 2.40 to 2.47 Å and 1 Se at 2.48 Å, and one Se atom has moved 1.5 Å away from it, and two Se have formed a bond of 2.41 Å.", "In HSE06 some of the charge is in a band at a charge of 0, so that state is left out.", "The defect's own relaxation in HSE06 gained 0.02 eV at +1 and 0.01 eV at −1.", "These further numbers aren't settled. A state at a charge of 0 isn't counted, since some of the charge is in a band. If it is counted, then by HSE06's own states, at +1, 0 and −1, (0/−1) lies 0.24 eV inside the valence band. The energy of so spread a hole depends on the cell. At its one k-point, the perfect crystal's highest filled level lies 0.39 eV below the valence-band top, and the hole gains up to 0.08 eV by exchange with itself.", "A shallow level's depth isn't the hybrid's own, since the model takes the mass and permittivity that the study in r²SCAN used."], "on DD-RSH-CAM": ["Our DFT code then relaxed the perfect cell and three of the defect's structures in DD-RSH-CAM, on the same lattice but without dispersion forces. The perfect cell's atoms hardly moved. The valence-band top is the perfect cell's highest level, moved by DD-RSH-CAM's step from its k-point to the true top, and the gap of 0.5 eV is DD-RSH-CAM's by our DFT code. DD-RSH-CAM's share of exact exchange falls from 100% at short range to 6% at long range, which is the inverse of the crystal's electronic permittivity, and is half way between at 0.4 Å.", "At each structure's end our DFT code searched for a lower electronic state, with the net spin free. The atoms were held in that search, so it can miss a state that is lower only once they have moved. For the states that count it found none more than 0.03 eV lower.", "With r²SCAN+rVV10, VASP also relaxed the states that are stable or nearly so in a larger supercell, of 128 atoms whose images lie 17.4 Å apart, and corrected them likewise. That changed their energies by +0.04 eV at −1. In that cell they and the perfect crystal were last relaxed with four k-points in place of one, which by itself changed their energies by up to 0.01 eV. DD-RSH-CAM wasn't run in that cell, and its energies at those charges are given the same changes. Any other charge takes the change of the nearest one that was repeated.", "As the Fermi level rises through the gap, the defect's charge goes from 0 to −1. (0/−1) is shallow: no deeper state of its hole was found, and a hydrogen-like model with a calculated band mass of 0.15 free-electron masses binds it by under 0.01 eV. No positive state was found to be stable in the gap (though the crossing (+1/−1) lies only 0.43 eV inside the valence band).", "Counting from the valence-band top, the study from r²SCAN+rVV10's energies, in HSE06's gap of 0.7 eV, has (0/−1) shallow, under 0.01 eV from the valence-band top by a hydrogen-like model.", "At a charge of −1, it has 4 Pb at 2.51 Å and 4 Se at 2.89 to 2.92 Å.", "In DD-RSH-CAM some of the charge is in a band at a charge of 0, so that state is left out.", "The defect's own relaxation in DD-RSH-CAM gained 0.02 eV at +1 and 0.00 eV at −1.", "These further numbers aren't settled. A state at a charge of 0 isn't counted, since some of the charge is in a band. If it is counted, then by DD-RSH-CAM's own states, at +1, 0 and −1, (0/−1) lies 0.27 eV inside the valence band. The energy of so spread a hole depends on the cell. At its one k-point, the perfect crystal's highest filled level lies 0.41 eV below the valence-band top, and the hole gains up to 0.10 eV by exchange with itself.", "A shallow level's depth isn't the hybrid's own, since the model takes the mass and permittivity that the study in r²SCAN used."]}, "run_times": ["HSE06 single point, with a search for lower states, in our DFT code (54 atoms): 730 s on 8 vCPUs (Intel Xeon).", "HSE06 relaxation, with a search for lower states, in our DFT code, 4 runs (54 to 55 atoms): 418 to 1,513 s each on 8 vCPUs (Intel Xeon).", "HSE06 band edges of the host in our DFT code (2 atoms): 22 s on 16 vCPUs (Intel Xeon).", "DD-RSH-CAM single point, with a search for lower states, in our DFT code (54 atoms): 1,768 s on 8 vCPUs (Intel Xeon).", "DD-RSH-CAM relaxation, with a search for lower states, in our DFT code, 4 runs (54 to 55 atoms): 902 to 2,204 s each on 8 vCPUs (AMD EPYC, Intel Xeon).", "DD-RSH-CAM band edges of the host in our DFT code (2 atoms): 9 s on 16 vCPUs (AMD EPYC).", "HSE06 single point of a reference in our DFT code (2 atoms): 5 s on 8 vCPUs (AMD EPYC).", "r²SCAN+rVV10 single point, with a search for lower states, in our DFT code, 2 runs (54 to 55 atoms): 115 to 116 s each on 8 vCPUs (Intel Xeon).", "r²SCAN+rVV10 single point of a reference in our DFT code (2 atoms): 4 s on 8 vCPUs (AMD EPYC)."]}